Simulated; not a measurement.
{"step": "CH3NC(CH3)N* → CH3C(N)NCH2* + H*", "face": "Cu(111)", "about": "Part of a network of reactions for the thermal atomic layer deposition of Cu on itself. The slab was cut from the crystal at rev-vdW-DF2's lattice (a = 3.608 Å), and is 6.2 Å thick, with its lowest 50% of atoms held. In rev-vdW-DF2's tests of this slab with Cl, CO and an adatom, a finer k-mesh than the energies' moved an energy of adsorption by up to 0.02 eV (1.4%), a wider cell (where the site was the same) by 0.03 eV (2.2%), and more held layers by 0.04 eV (3.0%), where the percentages are of those energies' mean size.", "method": "Plane-wave PAW DFT in our DFT code. rev-vdW-DF2 made the structures and vibrations, from starts that learned potentials proposed, and r²SCAN+rVV10, optB88-vdW and RPBE are single points on those structures. optB88-vdW is close kin to rev-vdW-DF2, so their agreement shows little, and RPBE has no dispersion, so it binds large fragments too weakly. A star marks what is adsorbed. Each fragment is alone in its cell on a clean face, where a film that grows is crowded and rough. Energies are electronic, with no zero-point energy unless they say so. The slab is Cu64, with its lowest 32 atoms held, in a cell of 0.90 nm² by 22.5 Å, with a dipole correction. Its k-mesh is 2×2 shifted for structures and 4×4 shifted for energies, which are extrapolated from a Gaussian smearing of 0.2 eV. Each energy had a search for lower electronic states. rev-vdW-DF2's also tested for a magnet, and the other methods have spin only where it found one. Wavenumbers are with the slab held still, so by the reduced mass the stretch of a bond to one of its atoms is too low, by up to about half where that atom is much the lighter. Reactants and products are each at their lowest found, and apart, from runs that aren't among those timed here. Atoms count as bonded within 1.22 times the sum of their covalent radii plus 0.1 Å, and hollows of different stacking aren't told apart.", "search": "The learned potential PET-MAD began 18 scans and 40 guesses with the bonds half made, and refined the lowest, which it also tried at 24 other places. Another learned potential climbed from 32 copies of the lowest tops. DFT tried 3 of the lowest paths, and a lower one may exist. Moves between sites and conformers are taken to be faster than the step. One calculator jumped between all these structures, which is the likely cause of any warning on its trajectory's energy.", "known_errors": ["Against 15 barriers of small molecules on Ru, Rh, Ir and NiAl, derived from measurements (three are those of functionals that match molecular beams, one of them RPBE), the mean absolute error was 0.41 eV (46% of the mean size) in rev-vdW-DF2, 0.50 (55%) in r²SCAN+rVV10, 0.35 (39%) in optB88-vdW and 0.16 (18%) in RPBE. On average rev-vdW-DF2 put the 7 from the gas 0.56 eV (77%) too low, the 5 splittings on the surface 0.29 eV (31%) too low and the 3 recombinations 0.28 eV (22%) too high. In rev-vdW-DF2, 29 differences between them of over 0.2 eV (0.87 on average) were 58% off, and 86% had the right sign. So rev-vdW-DF2 missed our pass mark (0.2 eV and 25%, with differences under 50% off and 85% right in sign). RPBE met it. Trends between faces are barely tested. No measured case had a halogen, a precursor or a large ligand, or was on Mo or a silicide.", "A random 162 steps were searched again on PET-MAD alone, about three times as hard and from another seed. In rev-vdW-DF2 its top was over 0.1 eV lower (about 14% of a typical barrier) in 24, and that much higher in 11. Only 10 of the lower ones were converged saddles that lead to the products, and those were at most 0.5 eV lower.", "As a test of the program alone, VASP made r²SCAN+rVV10 single points on the same structures for 1099 steps of smaller fragments without spin. Its barriers differed from our DFT code's by a mean 0.004 eV (0.6% of their mean size), and by at most 0.03."], "outcome": "The top is a saddle that was converged on DFT's forces, with a negative curvature along its mode. DFT relaxations from its two sides gave the structures before and after it. Those could stop at 0.05 eV/Å, so either may be a shelf and no true minimum.", "top_above_the_reactants_eV": {"rev-vdW-DF2": 1.24, "r²SCAN+rVV10": 1.2, "optB88-vdW": 1.29, "RPBE": 1.5, "range": "0.30 eV, 23% of their mean size (0.09 eV without RPBE)"}, "reaction_energy_eV": {"rev-vdW-DF2": 0.78, "r²SCAN+rVV10": 0.72, "optB88-vdW": 0.82, "RPBE": 0.9, "range": "0.18 eV, 22% of their mean size (0.10 eV without RPBE)", "signs": "agree"}, "rates": {"about": "By transition-state theory, at kT/h over the highest in free energy of the top and the two sides, with no tunnelling, diffusion or count of equivalent paths. Where two fragments meet, a constant is per site, and is to be multiplied by both coverages. The adsorbate's atoms vibrate harmonically on a rigid slab, with imaginary modes and those under 50 cm⁻¹ raised to that, which understates the entropy of what is loosely bound.", "°C": [200, 300, 400], "forward": {"rev-vdW-DF2_zero_point_change_to_the_top_eV": -0.2, "rev-vdW-DF2_prefactor_over_the_top_at_300_°C_per_s": "1.2e+12", "log10_rate_constant_per_s": {"rev-vdW-DF2": [0.9, 2.9, 4.3], "r²SCAN+rVV10": [1.4, 3.3, 4.7], "optB88-vdW": [0.3, 2.4, 3.9], "RPBE": [-1.9, 0.6, 2.4], "range": [3.3, 2.7, 2.3], "range_without_RPBE": [1.1, 0.9, 0.8]}}, "backward": {"rev-vdW-DF2_zero_point_change_to_the_top_eV": -0.05, "rev-vdW-DF2_prefactor_over_the_top_at_300_°C_per_s": "2.8e+12", "log10_rate_constant_per_s": {"rev-vdW-DF2": [8.0, 8.8, 9.4], "r²SCAN+rVV10": [7.8, 8.7, 9.3], "optB88-vdW": [7.9, 8.7, 9.3], "RPBE": [6.6, 7.6, 8.4], "range": [1.4, 1.2, 1.0], "range_without_RPBE": [0.2, 0.1, 0.1]}}}, "in_rev-vdW-DF2": {"apart": {"CH3NC(CH3)N*": "N to 1 Cu; N to 3 Cu", "CH3C(N)NCH2*": "N to 1 Cu; N to 3 Cu", "H*": "H to 3 Cu"}, "along_the_path": {"before": {"eV_against_the_top_on_the_structures_mesh": -1.19, "parting_C1–H2_Å": 1.11, "bonded": "N to 1 Cu; N to 3 Cu"}, "top": {"eV_against_the_top_on_the_structures_mesh": 0.0, "parting_C1–H2_Å": 1.77, "bonded": "H to 1 Cu; N to 1 Cu; C to 1 Cu; N to 3 Cu"}, "after": {"eV_against_the_top_on_the_structures_mesh": -0.49, "parting_C1–H2_Å": 3.41, "bonded": "H to 3 Cu; N to 1 Cu; N to 3 Cu"}}, "at_the_top": {"bonds_to_the_slab_Å": {"H2–Cu(s)": [1.72], "N5–Cu(s)": [2.06], "C6–Cu(s)": [2.37], "N11–Cu(s)": [1.94, 1.97, 2.03]}, "own_bonds_Å": {"C1–N5": 1.34, "N5–C6": 1.38, "C6–C7": 1.51, "C6–N11": 1.33}, "bader_charge_e": -0.91, "bader_charges_e": {"C1": 0.47, "N5": -1.14, "C6": 0.91, "C7": 0.02, "N11": -1.17}, "work_function_eV": {"clean": 5.02, "with_it": 4.11}, "d_band_centre_of_the_bonded_atoms_when_clean_eV": -2.44, "largest_move_of_a_slab_atom_Å": 0.23, "wavenumbers_cm-1": "852i 77 109 133 163 233 250 286 337 348 453 535 553 619 784 824 897 974 995 1118 1136 1210 1318 1340 1378 1425 1426 1470 2935 2989 2997 3054 3101", "structure_Å": "C1 0.00 0.00 2.61; H2 0.07 -1.22 1.32; H3 1.08 -0.12 2.70; H4 -0.62 -0.54 3.33; N5 -0.43 1.11 1.99; C6 -1.73 1.57 2.12; C7 -2.61 1.08 3.24; H8 -2.82 0.00 3.13; H9 -2.11 1.22 4.21; H10 -3.56 1.62 3.23; N11 -2.16 2.50 1.27; Cu(s) -1.04 -1.19 0.01; Cu(s) 0.28 1.20 0.06; Cu(s) -2.36 1.00 -0.09; Cu(s) -0.99 3.39 0.00; Cu(s) -3.63 3.29 0.22"}}, "run_times": ["a search for a fragment's poses with the learned potential PET-MAD (75 atoms): 980 s on 16 vCPUs (Intel Xeon).", "a search for a step's saddles with the learned potential PET-MAD (75 atoms): 737 s on 16 vCPUs (AMD EPYC).", "rev-vdW-DF2 search for a saddle and its ends in our DFT code, with the learned potential PET-MAD choosing the steps (75 atoms): 1,454 s on 16 vCPUs (Intel Xeon).", "rev-vdW-DF2 relaxation of a slab in our DFT code (64 atoms): 33 s on 16 vCPUs (AMD EPYC).", "rev-vdW-DF2 single point on a slab in our DFT code, with a search for lower electronic states, 3 runs (64 to 75 atoms): 61 to 552 s each on 16 vCPUs (AMD EPYC, Intel Xeon).", "r²SCAN+rVV10 single point on a slab in our DFT code, with a search for lower electronic states, 2 runs (64 to 75 atoms): 156 to 530 s each on 16 vCPUs (AMD EPYC, Intel Xeon).", "optB88-vdW single point on a slab in our DFT code, with a search for lower electronic states, 2 runs (64 to 75 atoms): 51 to 104 s each on 16 vCPUs (AMD EPYC).", "RPBE single point on a slab in our DFT code, with a search for lower electronic states, 2 runs (64 to 75 atoms): 42 to 114 s each on 16 vCPUs (AMD EPYC, Intel Xeon).", "searches for saddles and their ends with a learned potential, and not DFT (75 atoms): 12 s on one shared H100.", "rev-vdW-DF2 force constants of an adsorbate by finite differences in our DFT code, 2 runs (75 atoms): 507 to 1,732 s each on 16 vCPUs (AMD EPYC, Intel Xeon)."]}